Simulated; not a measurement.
{"material": "amorphous W₇₆Si₂₄", "nominal_atomic_percent": {"Si": 24.0, "W": 76.0}, "how_its_cells_were_made": "The learned potential PET-MAD-S 1.6 cooled 6 melts of about 100 atoms (starting temperature 3000 to 3500 K) at 33 to 39 K/ps, with its pressure corrected to DFT's, to 45% of their starting temperature, and then to 300 K in a few ps. VASP, in r²SCAN at one k-point, without spin, then relaxed each glass's atoms and volume at 0 K. So fast a quench leaves more disorder than a real glass has, and the composition may really crystallise or unmix.", "cell": "Number 1 of 6. One cell's values scatter about the glass's.", "atoms_in_the_cell": {"Si": 24, "W": 76}, "structure": {"method": "A learned potential's quench, relaxed in r²SCAN by VASP.", "cubic_cell_side_angstrom": 11.559, "positions_angstrom": {"Si": [[4.08, 9.34, 10.24], [3.6, 4.96, 5.78], [2.18, 7.05, 2.8], [7.49, 9.46, 11.38], [9.45, 3.89, 2.99], [11.28, 1.9, 6.31], [4.8, 11.1, 6.26], [4.4, 7.24, 9.04], [9.73, 5.44, 6.89], [6.89, 11.55, 7.51], [7.9, 1.17, 0.66], [10.98, 2.34, 10.19], [7.55, 5.77, 5.35], [10.94, 6.89, 11.0], [5.85, 8.35, 4.36], [2.54, 9.86, 5.18], [6.98, 6.48, 9.02], [10.8, 10.54, 1.18], [4.17, 3.34, 0.53], [0.49, 7.35, 6.13], [3.49, 7.66, 5.48], [10.21, 10.79, 3.57], [4.36, 2.92, 4.15], [3.77, 11.42, 2.05]], "W": [[2.39, 10.0, 0.48], [3.74, 9.17, 7.58], [0.93, 9.47, 7.39], [2.37, 6.54, 7.63], [4.67, 4.91, 8.11], [8.02, 6.25, 2.86], [3.62, 5.51, 10.78], [8.82, 8.15, 9.88], [1.54, 3.21, 11.52], [2.41, 0.2, 6.98], [10.83, 1.81, 3.85], [6.48, 1.28, 5.25], [2.27, 1.91, 2.16], [0.47, 11.36, 5.23], [9.47, 5.47, 9.41], [1.37, 5.86, 0.64], [3.52, 0.52, 4.38], [2.09, 10.71, 9.43], [6.0, 10.78, 3.5], [0.6, 8.34, 1.21], [8.79, 1.55, 7.91], [6.77, 3.87, 3.52], [6.49, 8.18, 1.94], [5.85, 4.03, 5.9], [3.11, 4.59, 2.37], [10.63, 3.47, 8.02], [11.19, 0.19, 8.21], [8.42, 8.91, 3.93], [0.69, 0.5, 11.24], [5.6, 5.44, 1.33], [8.26, 10.61, 1.94], [5.35, 10.41, 0.54], [1.56, 5.73, 4.71], [9.68, 0.02, 10.62], [6.95, 9.63, 6.08], [1.61, 3.96, 7.08], [8.49, 2.77, 10.22], [8.18, 1.44, 3.2], [11.04, 4.25, 5.14], [3.35, 0.96, 11.23], [7.65, 4.37, 7.81], [9.46, 8.38, 1.08], [1.9, 7.83, 10.01], [11.37, 9.48, 10.22], [6.16, 2.31, 8.33], [1.87, 2.71, 4.7], [4.53, 0.22, 8.92], [1.26, 10.96, 2.72], [0.46, 3.94, 2.49], [9.97, 6.74, 4.85], [6.28, 9.12, 8.82], [5.44, 1.75, 2.21], [9.01, 0.18, 5.71], [3.91, 2.31, 6.73], [1.6, 1.92, 8.85], [10.5, 4.38, 0.21], [5.96, 7.43, 11.02], [8.71, 3.12, 5.54], [10.19, 9.34, 5.9], [3.71, 9.12, 3.09], [8.28, 6.12, 0.22], [10.67, 6.24, 2.35], [11.04, 7.44, 8.39], [9.0, 10.15, 8.17], [6.23, 4.44, 10.37], [5.72, 6.99, 6.72], [0.5, 8.61, 3.98], [7.21, 0.01, 9.94], [3.75, 3.07, 9.59], [8.35, 7.5, 7.17], [10.39, 1.92, 1.19], [5.84, 1.85, 11.05], [4.74, 6.25, 3.75], [3.68, 7.57, 0.89], [7.73, 3.61, 1.08], [0.85, 5.05, 9.57]]}}, "density": {"method": "The volume that VASP's r²SCAN gave after the learned potential's quench.", "known_error": "Against 31 measured amorphous metals it was 3% high on average, and its root-mean-square error in a change was 9%.", "g_per_cm3": 15.7}, "resistivity": {"method": "Calculated by the Kubo–Greenwood formula, in r²SCAN without spin, by our plane-wave PAW DFT code, at 500 eV on a shifted 3×3×3 mesh. The formula's delta function is broadened to a half-width of 0.1 eV at 1/e of its height. The conductivity is averaged over the axes. The structure is VASP's relaxed one, with no thermal motion, so the temperature enters only by the Fermi function. Spin–orbit coupling, localisation beyond the cell, and a real sample's impurities, voids and surfaces are left out.", "known_error": "It narrowly missed our bar on 93 measured amorphous metals with under 40% of Mn, Fe and Co. It was about 10% low on average, and the root-mean-square error of the logarithm was 26% (32% among films), against 53% for one constant. By a split made afterwards, the 71 that are based on transition metals give 21% against 28%, with 83% of clearly different pairs in the right order, where our bar is 85%. All ten that measure over 300 µΩ cm came out at 0.4 to 0.7 of that. Only one of the 93 held nitrogen, and none was a boride or phosphide of an early transition metal.", "cautions": ["Some of these results are doubtful; see the notes after them."], "at_300_k_microohm_cm": 165.0, "at_other_broadenings_microohm_cm": {"0.05 eV": 182.0, "0.2 eV": 161.0, "0.4 eV": 156.0}, "notes_on_the_results": {"cautions": ["In this cell, the program found no broadening at which the conductivity is level at 300 K.", "Among the checked alloys that were calculated at 100 to 200 µΩ cm, one constant did as well as this method (22%), so a small difference from another such alloy may not be real."]}}, "density_of_states": {"method": "Our sums over the same levels, in r²SCAN without spin, by our plane-wave PAW DFT code, each broadened by exp(−x²/s²) with s = 0.15 eV, and counting both spins.", "known_error": "It wasn't checked against measurements. A measured Sommerfeld coefficient is larger than the bare one, by the electrons' coupling to vibrations and spins.", "at_the_fermi_level_per_ev_and_atom": 0.54}, "run_times": ["r²SCAN ground state and Kubo–Greenwood sums in our DFT code (100 atoms): 222 s on 16 vCPUs (AMD EPYC)."]}